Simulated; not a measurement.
{"formula": "NpPd2Ge2", "space_group": "I4/mmm", "property": "magnetic ground state among collinear orders", "method": {"name": "r²SCAN", "program": "dft", "known_error": "On compounds of Ce, Yb and the actinides in our tests, it told rightly whether a magnet has a net moment or is an antiferromagnet in 29 of 41, and gave moments to 30 of 43 that have no magnetic order."}, "notes": ["The moments are spins alone, and a site's is that within a sphere whose radius is about 0.4 of its atom's shortest bond.", "The values with spin–orbit coupling rest on a further run, with no atom moved and the spins started along c. All the others leave it out.", "A partly filled 5f shell has several states in r²SCAN, and a calculation can end in one that is up to 0.1 eV per atom above the lowest, with another gap and another ranking of the magnetic orders. In our tests, r²SCAN's volumes for metals with moments on uranium, plutonium or americium ran from 6% too small to 15% too large.", "The moments on neptunium are the spins alone, without the orbital moment, which opposes the spin and is usually as large or larger. The real moments on neptunium, and their order, may be quite different, and in many such metals they vanish.", "DFT can miss strong correlation in the 5f bands of neptunium, so the real states at the Fermi level may be quite different.", "r²SCAN can give a metal moments that are too large, or that the real one lacks, and can choose the wrong order."], "caution": "Some of these results are doubtful; see the notes after them.", "values": {"magnetic_order": "antiferromagnetic", "kind_of_order_is_decided_in_this_method": true, "net_moment_μB_per_formula_unit": 0.0, "site_moments_μB": {"Np": [3.84, -3.84]}, "with_spin_orbit": {"sizes_of_spin_moments_μB": {"Np": 3.67}}, "without_it_on_the_same_k_points": {"sizes_of_spin_moments_μB": {"Np": 3.83}}, "list_of_orders_from_another_structure_or_filling": [{"order": "the ground state's order (spins opposed in half of the Np–Np pairs at 4.23 Å, all at 5.98 Å and half at 6.01 Å)", "energy_meV_per_magnetic_atom": -190}, {"order": "spins opposed in none of the Np–Np pairs at 4.23 Å, none at 5.98 Å and all at 6.01 Å", "energy_meV_per_magnetic_atom": -0.6}, {"order": "parallel spins", "energy_meV_per_magnetic_atom": 0}, {"order": "spins opposed in all of the Np–Np pairs at 4.23 Å, none at 5.98 Å and half at 6.01 Å", "energy_meV_per_magnetic_atom": 15.1}]}, "structure": {"cell": {"a": 4.288, "c": 10.184}, "sites": [["Np", "2a", 0, 0, 0], ["Pd", "4d", 0, 0.5, 0.25], ["Ge", "4e", 0, 0, 0.3797]], "relaxed_in": "r²SCAN", "starting_structure": "a calculated one from the Materials Project"}, "ground_state": {"method": "r²SCAN", "program": "dft", "energy_above_hull_meV_per_atom": 0}, "notes_on_the_results": {"notes": ["By their coarse meshes of k-points, the list's energies can be several meV off.", "Spins are opposed in half of the Np–Np pairs at 4.29 Å and in half at 5.93 Å. The spins form alternating (101) layers, 4.0 Å apart.", "This is the lowest state found from four collinear starts. The list's distances and energies, per Np, are from rougher runs with fewer k-points, on the structure to which parallel spins first relaxed. With the two compared states relaxed and with the full k-points, this state lies 17.9 meV per Np below parallel spins.", "Parallel spins gain 187 meV per Np by a distortion that changes the crystal's symmetry, to which an opposed order led, and the comparison allows for that. Much of that gain may come from another filling of the f orbitals, and not from the atoms' moves.", "In its magnetic order, a distortion strains the crystal by up to 0.7% and shifts atoms by up to 0.01 Å, which is averaged out in the structure that is given.", "The list is from before parallel spins gained 187 meV per Np, so its differences hold much of that gain, and aren't couplings of the spins."]}}